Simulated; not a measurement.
{"formula": "Ho(TeO3)Cl", "space_group": "Pnma", "property": "refractive index and optical absorption", "method": {"name": "r²SCAN by independent particles, moved to HSE06's gap, without excitons, local fields, phonons or spin–orbit coupling", "program": "our DFT code"}, "notes": ["If p, d or f levels of Te form a band edge, spin–orbit coupling mixes them, which can brighten a weak or forbidden transition, though not one that parity forbids, and can shrink the spread between polarisations. The 4f electrons of Ho are held in the core, so every transition from or to them is missing, and the real crystal can absorb light below these onsets.", "Coordinates of k are in the reciprocal axes of the conventional cell.", "The remaining notes are on the crystal's structure and ground state.", "Ho is calculated as trivalent, with its 4f electrons held in the core, so their moment and levels are left out. Its PAW file is pslibrary's, regenerated with an added f projector that was set by agreement with VASP.", "The gap in r²SCAN is usually too narrow, but the 4f levels that are left out, above all Pr's and Tb's, can really lie inside a wide gap, and make the real one narrower still.", "The ground state's values with spin–orbit coupling are our DFT code's without it, plus the changes that VASP finds in r²SCAN, since our DFT code can't add it with our PAW files that hold 4f electrons in the core."], "values": {"refractive_index_at_long_wavelengths": 1.85, "electronic_permittivity": 3.43, "refractive_index_at_589_nm": 1.89, "refractive_index_at_589_nm_by_polarisation": {"along a": 1.84, "along b": 1.89, "along c": 1.93}, "birefringence_at_long_wavelengths": 0.088, "birefringence_at_589_nm": 0.098, "abbe_number": 34, "onset_of_direct_absorption_at_1_per_μm_eV": 5.36, "onset_above_band_gap_eV": 0.07, "onset_of_direct_absorption_at_10_per_μm_eV": 5.38, "direct_absorption_at_589_nm_per_μm": 0, "efficiency_of_an_ideal_solar_cell_0.5_μm_thick_by_direct_absorption_percent": 0.0}, "structure": {"cell": {"a": 7.381, "b": 6.936, "c": 9.04}, "sites": [["Ho", "4c", 0.0914, 0.25, 0.0362], ["Te", "4c", 0.1857, 0.25, 0.6306], ["Cl", "4c", 0.4239, 0.25, 0.1904], ["O", "4c", 0.2407, 0.25, 0.8299], ["O", "8d", 0.143, 0.5663, 0.0667]], "relaxed_in": "r²SCAN", "starting_structure": "a measured one from the Crystallography Open Database"}, "ground_state": {"method": "r²SCAN", "program": "our DFT code", "energy_above_hull_meV_per_atom": 0, "magnetic_order_without_4f_moments": "none"}, "notes_on_the_results": {"notes": ["Every transition is moved up by 0.89 eV, which makes the least direct gap 5.36 eV, as in HSE06. The band gap in HSE06 is 5.29 eV, and without phonons nothing is absorbed between the two.", "The transition across r²SCAN's least direct gap, at a point near k = (0.21, 0.31, 0.16), is weak: its Kane energy 2|p|²/m is 0.57 eV, as a mean over polarisations (0.15 along a, 1.6 along b and 0.00 along c). The first transition at that point whose mean Kane energy is 1 eV or more lies 1.07 eV higher. But absorption is strong just above that gap, so the transition across the least direct gap doesn't describe the edge.", "Some polarisation reaches 1 per μm at 5.36 eV, and at 5.45 eV all of them do, a spread of 0.08 eV. By axis, it is first reached at 5.36 eV along a, 5.36 eV along b and 5.45 eV along c.", "Up to 12 eV, the mean ε₂, smoothed, has peaks of 4.7 at 6.6 eV and 5.2 at 9.1 eV.", "The onsets share the error of HSE06's gap. In our tests on crystals other than halides to which it gave 4 to 6 eV, HSE06 missed 14 measured band gaps by 0.4 eV on average, nearly always too narrow, and 28 edges of absorption by as much, either way."], "on_the_method": {"known_error": "We have no test with 4f electrons held in the core, and in our tests on 54 other crystals with direct gaps over 1.2 eV, it missed the refractive index measured below the gap by 3% on average."}}, "run_times": {"this_property": ["Our DFT code, HSE06 single point with band energies (24 atoms, 18 k-points, bands at 9 k-points): 5.3 min on 16 vCPUs (AMD EPYC).", "Our DFT code, r²SCAN single point with independent-particle optics, 2 runs (24 atoms, 36 k-points): 33 s (1 k-point for the optics, 68 empty bands) and 11 min (110 empty bands) on 4 vCPUs (AMD EPYC).", "Together these used 2.2 vCPU-hours."]}}